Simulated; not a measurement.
{"formula": "Ta5W4", "space_group": "I4/mmm", "property": "electric field gradients and quadrupole couplings", "method": {"name": "r²SCAN", "program": "dft", "known_error": "In our tests on 74 crystals, 83 quadrupole couplings of various elements lay typically 10% from the measured ones, and within 25% four times in five, though small ones can be far off."}, "notes": ["The gradients are for atoms at rest. Vzz is the tensor's principal value of largest size. A coupling is the size of eQVzz/h, for the isotope's tabulated quadrupole moment Q (Stone, IAEA, INDC(NDS)-0833, 2021). A site's number counts its element's sites in the structure's order.", "Spin–orbit coupling is left out, which can move the gradients at and beside Ta and W. In our tests it moved some heavy elements' by next to nothing, and Bi's in Bi₂Se₃ by over half.", "We haven't compared a gradient at W with measurement, so the known error doesn't cover it."], "caution": "Some of these results are doubtful; see the notes after them.", "structure": {"cell": {"a": 9.734, "c": 3.226}, "sites": [["Ta", "2a", 0, 0, 0], ["Ta", "8i", 0.3267, 0, 0], ["W", "8h", 0.3308, 0.3308, 0]], "relaxed_in": "r²SCAN", "starting_structure": "a calculated one from the Alexandria database"}, "values": {"sites": {"Ta1": {"Vzz_1e21_V_per_m2": 2.73, "asymmetry": 0.0, "Vzz_axis": "along c", "isotope": "181Ta", "quadrupole_coupling_size_MHz": 210, "highest_NQR_line_MHz": 44.9}, "Ta2": {"Vzz_1e21_V_per_m2": 2.01, "asymmetry": 0.1, "Vzz_axis": "at right angles to c", "isotope": "181Ta", "quadrupole_coupling_size_MHz": 154, "highest_NQR_line_MHz": 33.1}, "W": {"Vzz_1e21_V_per_m2": 3.09, "asymmetry": 0.9}}}, "ground_state": {"method": "r²SCAN", "program": "dft", "energy_above_hull_meV_per_atom": 8, "magnetic_order": "none"}, "notes_on_the_results": {"notes": ["At Ta1, a coarser mesh of k-points changes the gradient by 5%.", "At Ta2, a coarser mesh of k-points changes the gradient by 16%.", "By Löwdin's projections, Ta1's d orbitals hold 4.04 electrons, and dxy + dx²−y² − (dxz + dyz)/2 − dz² is +0.02, with z along the axis of Vzz; Ta2's d orbitals hold 4.11 electrons, and dxy + dx²−y² − (dxz + dyz)/2 − dz² is +0.01, with z along the axis of Vzz. These counts move charge from anions to cations, so they compare only between sites with like neighbours, and to about 0.03 electron. A positive imbalance makes Vzz more positive, but uneven p orbitals, which aren't counted, often outweigh it.", "At W, a coarser mesh of k-points may change the gradient by up to a quarter, or by 0.04 × 10²¹ V/m² where it is small.", "Where the asymmetry is near 1, Vzz's sign and axis say little."]}, "run_times": {"this_property": ["r²SCAN single point with electric field gradients (9 atoms, 2,592 k-points): 12 s on 16 vCPUs (AMD EPYC).", "r²SCAN single point with electric field gradients (9 atoms, 1,280 k-points): 68 s on 4 vCPUs (Intel Xeon).", "r²SCAN single point (9 atoms, 648 k-points): 16 s on 4 vCPUs (AMD EPYC).", "Together these used 8.8 vCPU-minutes."]}}